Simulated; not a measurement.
{"formula": "Ge3As2Te6", "space_group": "R-3m", "property": "effective masses", "method": {"name": "r²SCAN+rVV10 without spin–orbit coupling or phonons, as the bare bands' conductivity masses, averaged over each edge's carriers at 300 K", "program": "The DFT code and BoltzTraP2 26.3.1"}, "notes": ["A carrier's mass is the harmonic mean over directions.", "The distance to the next band is the least at one k-point, among the states within 0.1 eV of the edge.", "Spin–orbit coupling on its heavy atoms can change the masses markedly.", "Coordinates of k are in the reciprocal axes of the conventional cell.", "The remaining notes are on the crystal's structure and ground state.", "The ground state's two gaps alone don't show whether spin–orbit coupling has inverted the bands.", "With spin–orbit coupling a gap in r²SCAN+rVV10 is usually too narrow, unless the bands are inverted, so it needn't be nearer the real one than the gap without."], "caution": "Some of these results are doubtful; see the notes after them.", "structure": {"cell": {"a": 4.131, "c": 60.533}, "sites": [["Ge", "3a", 0, 0, 0], ["Ge", "6c", 0, 0, 0.2755], ["As", "6c", 0, 0, 0.4498], ["Te", "6c", 0, 0, 0.0859], ["Te", "6c", 0, 0, 0.1916], ["Te", "6c", 0, 0, 0.362]], "relaxed_in": "r²SCAN+rVV10", "starting_structure": "a calculated one from the Materials Project"}, "values": {"electron_mass_mₑ": 0.12, "electron_masses_by_direction_mₑ": {"in the ab plane": 0.091, "along c": 0.45}, "electron_density_of_states_mass_mₑ": 0.75, "effective_density_of_conduction_states_at_300_K_per_cm3": 1.6e+19, "conduction_bottom_at": "near k = (0.04, 0.04, 1.45)", "distance_to_the_next_conduction_band_eV": 0.0, "hole_mass_mₑ": 0.2, "hole_masses_by_direction_mₑ": {"in the ab plane": 0.14, "along c": 0.88}, "hole_density_of_states_mass_mₑ": 0.28, "effective_density_of_valence_states_at_300_K_per_cm3": 3.7e+18, "valence_top_at": "zone-boundary point k = (0, 0, 1.5)", "distance_to_the_next_valence_band_eV": 0.28}, "ground_state": {"method": "r²SCAN+rVV10", "program": "dft", "energy_above_hull_meV_per_atom": 33, "magnetic_order": "none"}, "notes_on_the_results": {"notes": ["Spin–orbit coupling may invert these bands, which would make these masses false.", "The remaining notes are on the crystal's structure and ground state.", "In r²SCAN+rVV10, a gap as narrow as this crystal's is often half the real one, or less."], "on_the_method": {"known_error": "Spin–orbit coupling takes much of this crystal's gap, so these masses can be far off, which our tests don't cover."}}, "run_times": {"this_property": ["r²SCAN+rVV10 single point with band energies, 2 runs (11 atoms, 100 k-points): 16 s (bands at 1 k-point) and 26 s (bands at 28 k-points) on 4 vCPUs (AMD EPYC).", "r²SCAN+rVV10 single point with band energies, 5 runs (11 atoms, 100 k-points): from 19 s (bands at 164 k-points) to 1.8 min (bands at 320 k-points) on 16 vCPUs, summing to 3.6 min.", "BoltzTraP2, band interpolation and Boltzmann transport (11 atoms, 7 bands, 663 irreducible k-points): 21 s on 4 vCPUs (AMD EPYC).", "Together these used 62 vCPU-minutes."]}}